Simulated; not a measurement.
{"subject": "Diffusion of one Ru adatom on bare cubic TaN(100), distorted", "series": ["Adatoms on bare cubic TaN(100), distorted, in which the adatom changes", "Ru adatoms on bare faces of compounds and semiconductors, in which the substrate changes"], "substrate": "The cell has Ta₄₈N₄₈ and one adatom, in 12.41 × 12.41 Å at 90°, and is 20.4 Å high. The slab was cut from the bulk crystal, with 3 atomic layers. The lowest is held at the bulk's places. The best arrangements from annealing with the learned potential PET-MAD-S were at most 0.01 eV lower in DFT. Its lattice constants are r²SCAN+rVV10's. Real cubic TaN has vacancies. This perfect, thin slab distorts, which in r²SCAN+rVV10 lifts one top N in four and lowers the energy by about 0.17 eV for each top Ta. That pattern is this cell's, not a measured one, and another functional or an adsorbate can change it. The clean slab was relaxed in each semilocal method, also from one random shake, which found nothing lower by over 0.02 eV.", "method": {"rev-vdW-DF2": "Plane-wave PAW in the DFT code, with a cutoff of 510 eV (the middle of a smooth one), 3 × 3 k-points centred on Γ, Gaussian smearing of 0.15 eV extrapolated to zero, and a dipole correction. Sites and saddles were run without spin, unless a test of each found a lower magnetic state. Each site and saddle is converged to 0.03 eV/Å on DFT's own forces, and each saddle's DFT curvature along its path is negative or nearly zero, unless a doubt says otherwise. Forces had an SCF tolerance of 1e-6 eV an atom, which is looser than the default. Each energy had the default, and the program's search for lower electronic states. In a magnetic slab that search keeps the order of the slab's moments.", "r²SCAN+rVV10": "Converged in the same way in the same cell, with a cutoff of 510 eV. Its points began at rev-vdW-DF2's, and it had no search of its own for other sites or paths.", "RPBE": "Converged in the same way in the same cell, with a cutoff of 510 eV. rev-vdW-DF2's points didn't give its barriers, so it had a search of its own, from those paths.", "search": "The learned potential PET-MAD-S v1.6.0, corrected to this case's 122 rev-vdW-DF2 points, proposed the structures. From 21 unlike places it found 6 sites and traced 13 paths between sites. Exchange with the surface's atoms isn't covered. Every energy here is DFT's, but which sites a saddle joins, and the stability of each point in other directions, rest on that corrected potential.", "left_out": "The energies have no zero-point or thermal part, and no spin–orbit coupling. The cell is neutral, and the surface has no defects but those named."}, "known_errors": ["Against 87 measured barriers on flat faces, mostly of metals, r²SCAN+rVV10's median error is 26% (0.08 eV), more often too high than too low, which misses our mark of 20%. Between cases that share an adatom or a substrate and differ by over 0.1 eV, it has the right order in 169 of 186 pairs, with a mean error of 47% of the mean difference. The measurements have errors too, and those of different laboratories sometimes differ severalfold. Only 9 of them aren't on metals (Ge(001), Si(001), TiO2(110), graphene), and there the median error is 31% (0.09 eV), or 26% in PBEsol.", "Against 26 measured adsorption energies of metal atoms, nearly all on metals, r²SCAN+rVV10's median error is 26% (0.53 eV; always guessing the measured median gives 15%), and it binds too strongly in 21. That misses our mark of 10%.", "A harder search from other starts, begun on another potential, was made for 19 random cases of this sort (4 slower ones, on the less symmetric faces above all, had not ended, and may do worse). It changed 1 of 18 barriers by over 0.03 eV (+0.12 eV), and 3 more had a value in only one of the searches. Rearranged structures are only met by chance, and it met one over 0.1 eV below the usual search's lowest in 4 of those cases. In one its lowest site was 0.1 eV (3%) lower.", "Thicker or wider slabs of this sort weren't tried with an adatom."], "meanings": "An adsorption energy is from the clean slab and the free atom, and is negative where the atom binds. A barrier for hopping is the highest saddle on the lowest route that was found from the adatom's lowest site to a copy of it, less that site's energy. A structure counts as rearranged, and not as a site, if an atom of the slab has left its place, or if the adatom lies over 2 Å below where it would touch the slab from above (by covalent radii).", "doubts": ["Some of these results are doubtful; see the notes after them."], "energies_eV": {"barrier for hopping, in the easiest direction": {"r²SCAN+rVV10": 0.826}, "barrier for hopping, in any other direction": {"r²SCAN+rVV10": 0.837}, "adsorption energy": {"rev-vdW-DF2": -5.02, "r²SCAN+rVV10": -4.491}, "adsorption energy in the rearranged structure": {"rev-vdW-DF2": -5.816}}, "agreement_between_methods": ["The barrier for hopping spans 0.065 eV among these 2 methods, or 8% of their mean size.", "The adsorption energy spans 0.529 eV among these 2 methods, or 11% of their mean size.", "They agree on the sign of each energy that more than one of them gives."], "routes_in_rev-vdW-DF2": {"barrier for hopping, in the easiest direction": "On the corrected potential the route has 5 moves, of 2.4, 2.4, 0.8, 2.4 and 2.4 Å, and advances by (0.0, -6.2) Å.", "barrier for hopping, in any other direction": "On the corrected potential the route has 7 moves, of 2.4, 0.4, 3.6, 2.2, 2.4, 2.4 and 3.2 Å, and advances by (12.4, 6.2) Å."}, "sites_and_saddles_in_rev-vdW-DF2": {"lowest site": {"nearest_neighbours_A": "1 N at 1.97, 2 Ta at 2.51", "height_over_the_clean_slab's_outermost_atom_A": 1.32, "most_displaced_atom_of_the_slab": "N, by 0.29 Å", "adatom's_Bader_charge_e": -0.41, "adatom's_Hirshfeld_moment_muB": 0.0, "change_in_the_work_function_eV": 0.01, "atoms_around_the_adatom_A": "Ru 0.00 0.00 0.00; N 0.65 0.00 -1.86; Ta -1.17 1.50 -1.64; Ta -1.17 -1.50 -1.64; N -2.81 0.00 -1.47; Ta 2.13 1.64 -1.78; Ta 2.13 -1.64 -1.78; N 0.47 3.11 -1.67; N 0.47 -3.12 -1.67; N 3.58 0.00 -1.50; Ta 0.30 0.00 -3.97"}, "saddle of the hop in the easiest direction": {"nearest_neighbours_A": "1 N at 2.24, 1 N at 2.31, 2 Ta at 2.41", "height_over_the_clean_slab's_outermost_atom_A": 1.34, "most_displaced_atom_of_the_slab": "N, by 0.15 Å", "adatom's_Bader_charge_e": -0.21, "adatom's_Hirshfeld_moment_muB": 0.0, "change_in_the_work_function_eV": 0.0, "adatom's_rough_share_of_the_motion_along_the_path": 0.85, "atoms_around_the_adatom_A": "Ru 0.00 0.00 0.00; N -1.75 0.00 -1.39; N 1.63 0.00 -1.64; Ta -0.07 1.64 -1.76; Ta -0.07 -1.64 -1.76; N -1.56 -3.12 -1.44; N -1.56 3.12 -1.44; N 1.53 3.11 -1.69; N 1.53 -3.11 -1.69; Ta -3.09 -1.59 -1.84; Ta -3.09 1.59 -1.84; Ta 3.18 1.54 -1.82; Ta 3.18 -1.54 -1.82; Ta -1.45 0.00 -3.83; Ta 1.34 0.00 -3.91"}, "saddle of the hop in another direction": {"nearest_neighbours_A": "2 N at 2.26, 2 Ta at 2.42", "height_over_the_clean_slab's_outermost_atom_A": 1.25, "most_displaced_atom_of_the_slab": "N, by 0.18 Å", "adatom's_Bader_charge_e": -0.19, "adatom's_Hirshfeld_moment_muB": 0.0, "change_in_the_work_function_eV": 0.03, "adatom's_rough_share_of_the_motion_along_the_path": 0.93, "atoms_around_the_adatom_A": "Ru 0.00 0.00 0.00; N 0.00 1.64 -1.55; N 0.00 -1.64 -1.55; Ta -1.73 0.01 -1.70; Ta 1.73 -0.01 -1.70; N 3.12 1.57 -1.42; N -3.12 -1.57 -1.42; N -3.16 1.56 -1.45; N 3.16 -1.56 -1.45; Ta -1.60 3.11 -1.76; Ta 1.60 -3.11 -1.76; Ta 1.60 3.18 -1.75; Ta -1.60 -3.18 -1.75; Ta -0.16 1.53 -3.82; Ta 0.16 -1.53 -3.82; N 1.57 0.17 -3.87; N -1.57 -0.17 -3.87"}, "rearranged structure": {"energy_over_the_lowest_site_eV": -0.796, "nearest_neighbours_A": "1 N at 1.90, 2 Ta at 2.46", "height_over_the_clean_slab's_outermost_atom_A": 1.28, "most_displaced_atom_of_the_slab": "N, by 1.60 Å, with its neighbours 1 Ru at 1.90, 2 Ta at 2.01 Å", "adatom's_Bader_charge_e": -0.31, "adatom's_Hirshfeld_moment_muB": 0.0, "change_in_the_work_function_eV": 0.13, "atoms_around_the_adatom_A": "Ru 0.00 0.00 0.00; N -1.89 0.00 -0.20; Ta 0.91 -1.54 -1.69; Ta 0.91 1.54 -1.69; Ta -2.12 -1.45 -1.58; Ta -2.12 1.45 -1.58; N 2.54 0.00 -1.62; N -0.66 3.12 -1.48; N -0.66 -3.12 -1.48; Ta -0.63 0.00 -3.64"}}, "in_the_other_searches": {"RPBE": {"lowest site": {"nearest_neighbours_A": "1 N at 1.96, 1 Ta at 2.47, 1 Ta at 2.51", "size_of_the_adatom's_moment_muB": 0.0}}}, "clean_surface": {"work_function_eV": {"rev-vdW-DF2": 3.69, "r²SCAN+rVV10": 3.33, "RPBE": 3.24}, "top_layer's_d_band_centre_from_the_Fermi_level_eV": {"rev-vdW-DF2": {"Ta": 0.46}}, "largest_Hirshfeld_moment_of_an_atom_muB": {"rev-vdW-DF2": 0.0, "r²SCAN+rVV10": 0.34, "RPBE": 0.0}}, "free_atom": {"moment_muB": {"rev-vdW-DF2": 4.0, "r²SCAN+rVV10": 4.0, "RPBE": 4.0}}, "notes_on_the_results": {"doubts": ["A structure from another search, in which atoms of this thin slab's middle layer have come off the held one, lies 0.16 eV lower in rev-vdW-DF2 and 0.97 eV lower in r²SCAN+rVV10. It isn't counted as a site.", "The search in rev-vdW-DF2 ended with a site or path that DFT hadn't converged and that might change a barrier.", "The search in RPBE stopped at its limit of paths or time, with rival routes untraced, so a barrier may be too high, and the direction that is called the easiest is only the easiest that was found.", "rev-vdW-DF2 converged on a lower minimum than the one given, which the search's last paths don't include, so it may have missed a lower site.", "The search met a structure in which the atom has gone beneath the surface, or displaced or reacted with its atoms, and which is 0.80 eV lower in rev-vdW-DF2 and 1.02 eV lower in RPBE. So any barriers are those of a metastable adatom, and the barrier to that structure, which wasn't calculated, may be lower.", "In rev-vdW-DF2 a path between sites that is lower than the hop leads down into a rearranged structure, on the corrected potential. It wasn't counted as a hop, so the atom may well sink or react before it hops, and no rates are given.", "The clean slab is magnetic in r²SCAN+rVV10 (up to 0.34 μB on an atom), but not in rev-vdW-DF2 and RPBE. That magnetism may be an error of the functional, which its values then carry."]}, "run_times": ["r²SCAN+rVV10 relaxation of a clean slab (96 atoms): 7,028 s on 16 vCPUs (AMD EPYC).", "rev-vdW-DF2 relaxation of a clean slab, 2 runs (96 atoms): 578 to 790 s each on 16 vCPUs (AMD EPYC).", "search for sites and paths on the learned potential PET-MAD-S v1.6.0 (97 atoms): 860 s on 8 vCPUs (AMD EPYC).", "rev-vdW-DF2 single points that steer the search in the DFT code, 18 runs (97 atoms): 73 to 412 s each on 16 vCPUs (AMD EPYC).", "search for sites and paths on the learned potential PET-MAD-S v1.6.0, corrected to the DFT points so far, 10 runs (97 atoms): 487 to 8,285 s each on 8 vCPUs (AMD EPYC, Intel Xeon).", "rev-vdW-DF2 points that settle a minimum, and its search for lower states, in the DFT code, 3 runs (97 atoms): 767 to 1,351 s each on 16 vCPUs (AMD EPYC).", "rev-vdW-DF2 points that settle a saddle, and its search for lower states, in the DFT code, 9 runs (97 atoms): 413 to 4,207 s each on 16 vCPUs (AMD EPYC).", "rev-vdW-DF2 single point of a clean slab, with the search for lower states, in the DFT code (96 atoms): 542 s on 16 vCPUs (AMD EPYC).", "rev-vdW-DF2 states of a free atom in the DFT code (1 atoms): 30 s on 8 vCPUs (AMD EPYC).", "rev-vdW-DF2 single points for the adatom's vibrations in the DFT code, 3 runs (97 atoms): 462 to 481 s each on 16 vCPUs (AMD EPYC).", "r²SCAN+rVV10 single point of a clean slab, with the search for lower states, in the DFT code (96 atoms): 89 s on one H100.", "r²SCAN+rVV10 states of a free atom in the DFT code (1 atoms): 43 s on 8 vCPUs (AMD EPYC).", "r²SCAN+rVV10 points that settle a saddle, and its search for lower states, in the DFT code, 2 runs (97 atoms): 2,369 to 2,703 s each on 32 vCPUs (AMD EPYC).", "r²SCAN+rVV10 points that settle a minimum, and its search for lower states, in the DFT code, 2 runs (97 atoms): 2,978 to 3,492 s each on 32 vCPUs (AMD EPYC).", "RPBE relaxation of a clean slab, 2 runs (96 atoms): 728 to 980 s each on 16 vCPUs (AMD EPYC).", "RPBE single point of a clean slab, with the search for lower states, in the DFT code (96 atoms): 894 s on 16 vCPUs (AMD EPYC).", "RPBE states of a free atom in the DFT code (1 atoms): 18 s on 8 vCPUs (AMD EPYC).", "RPBE points that settle a saddle, and its search for lower states, in the DFT code, 12 runs (97 atoms): 710 to 9,505 s each on 16 vCPUs (AMD EPYC, Intel Xeon, Intel Xeon 6975P-C, Intel Xeon Platinum 8488C).", "RPBE points that settle a minimum, and its search for lower states, in the DFT code, 5 runs (97 atoms): 1,978 to 14,758 s each on 16 vCPUs (AMD EPYC, AMD EPYC 9755, Intel Xeon, Intel Xeon Platinum 8375C).", "RPBE points that settle a minimum, and its search for lower states, in the DFT code, 12 runs (97 atoms): 1,896 to 7,349 s each on 32 vCPUs (AMD EPYC, AMD EPYC 9755, Intel Xeon, Intel Xeon 6975P-C).", "RPBE single points that steer the search in the DFT code, 91 runs (97 atoms): 220 to 5,565 s each on 16 vCPUs (AMD EPYC, AMD EPYC 9755, Intel Xeon, Intel Xeon 6975P-C, Intel Xeon Platinum 8259CL, Intel Xeon Platinum 8375C, Intel Xeon Platinum 8488C).", "search for sites and paths on the learned potential PET-MAD-S v1.6.0, corrected to the DFT points so far, 12 runs (97 atoms): 5,030 to 13,061 s each on 16 vCPUs (AMD EPYC, Intel Xeon).", "RPBE points that settle a saddle, and its search for lower states, in the DFT code, 9 runs (97 atoms): 1,020 to 9,584 s each on 32 vCPUs (AMD EPYC, AMD EPYC 9755, Intel Xeon, Intel Xeon 6975P-C).", "rev-vdW-DF2 points that settle a minimum, and its search for lower states, in the DFT code (97 atoms): 80 s on one H100.", "r²SCAN+rVV10 points that settle a minimum, and its search for lower states, in the DFT code (97 atoms): 320 s on one H100."]}